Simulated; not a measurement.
{"formula": "Ca2Pd2Au", "space_group": "C2/c", "property": "orbital make-up of the electronic states", "method": {"name": "r²SCAN, with Löwdin's projections of the states", "program": "our DFT code", "known_error": "In our tests on 61 crystals, our DFT code and VASP agreed within 0.05 eV on a centre and 1 point on a share nine times in ten, but another choice of orbitals often changes a share by 10 to 60% of itself, and typically moves a centre by 0.1 eV, or by 0.3 for an early metal's d and 0.7 for a metal's p."}, "notes": ["Our DFT code projects the states on free atoms' orbitals, made orthogonal by Löwdin's method, and our own script averages over energy, so counts and shares are approximate.", "A shell's centre is the mean energy of the middle 80% of its filled states, over all its element's atoms, and its marks are the means around their 10% and 90% points. Its count includes its share of the bonds, so a formally empty shell has one too.", "Energies are from the Fermi level, and states are counted down to −12 eV. A shell may have gaps between its marks, so its centre is a mean and needn't be a level. Weight in a distant band can pull a mark far out, and the centre too.", "Densities of states are of both spins, and are converged to about 5%, except beside narrow peaks and in dips. Those at the Fermi level are averaged over about 0.1 eV, so beside a steep edge they take in its tail.", "The empty d shell of Ca is projected on for the shares, and not for the counts.", "The d shell of Ca is wide enough to take in part of the neighbours' states, so its weight at the Fermi level can be too high.", "These states are calculated without spin–orbit coupling, which would split Au 5d."], "caution": "Some of these results are doubtful; see the notes after them.", "values": {"filled_shells": {"Pd 4d": {"electrons_per_atom": 9.6, "centre_eV": -2.71, "lower_mark_eV": -4.3, "upper_mark_eV": -1.6}, "Au 5d": {"electrons_per_atom": 9.8, "centre_eV": -4.66, "lower_mark_eV": -5.2, "upper_mark_eV": -2.6}}, "states_at_the_fermi_level_per_eV_per_atom": 0.26, "mean_states_per_eV_per_atom_in_ranges_from_the_fermi_level": {"−1.5 to 0 eV": 0.41, "−0.3 to 0 eV": 0.25, "0 to 0.3 eV": 0.32, "0 to 1.5 eV": 0.45}, "shares_at_the_fermi_level_percent": {"Ca 3d": 28, "Pd 4d": 14, "Au 5d": 4, "the rest": 53}, "states_at_the_fermi_level_per_eV_per_atom_of_its_element": {"Ca 3d": 0.19, "Pd 4d": 0.094, "Au 5d": 0.052}}, "structure": {"cell": {"a": 9.747, "b": 5.578, "c": 8.154, "beta": 106.29}, "sites": [["Ca", "8f", 0.151, 0.143, 0.1507], ["Pd", "8f", 0.1303, 0.3694, 0.4978], ["Au", "4e", 0, 0.6976, 0.25]], "relaxed_in": "r²SCAN", "starting_structure": "a calculated one from the Alexandria database"}, "ground_state": {"method": "r²SCAN", "program": "our DFT code", "energy_above_hull_meV_per_atom": 12, "magnetic_order": "none"}, "notes_on_the_results": {"notes": ["Within 1.5 eV of the Fermi level the density of states, per eV and atom and averaged over about 0.1 eV, is highest (1.04) at the lower end of that range. Within 1.5 eV of the Fermi level it is lowest (0.25) at −0.15 eV.", "The rest of the states lies in shells that aren't named, such as most elements' outer s, or in no orbital, as between the atoms. At the Fermi level it is so large that the named shells are a poor description. Most metals' empty p shells aren't projected on, so their neighbours' counts and shares take in part of that weight."]}, "run_times": {"this_property": ["Our DFT code, r²SCAN single point with density of states, 2 runs (10 atoms, 320 k-points, 1,764-point k-mesh for the density of states): 45 to 49 s each on 16 vCPUs (AMD EPYC).", "Of these, the runs added for the analysis of the shells (methods run: r²SCAN) used 12 vCPU-minutes.", "Of these, the runs added for the analysis of the Fermi level (methods run: r²SCAN) used 13 vCPU-minutes.", "A calculation may also rest on runs that weren't added for it."]}}